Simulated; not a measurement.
{"case": "As in place of Si at the interface of C49-TiSi₂(010) on Si(001)", "method": "The results below are calculated by density functional theory, and not measured. Each follows the name of its functional. The learned potential PET-MAD relaxed 262 starting structures. From its lowest and displacements of the best, r²SCAN in our DFT code (PAW, 500 eV, Gaussian smearing of 0.1 eV) relaxed 24 to 0.02 eV/Å on a shifted 3×3 k-mesh, and gave the listed sites' values on 6×6. The slab has a dipole correction. Its two ends are held, at the distance that PET-MAD's relaxation or else the clean cell gave, unless r²SCAN's stress across it was over 0.3 GPa and so reset that. HSE06, also in our DFT code, ran on the whole cell at r²SCAN's structures. Its value is its difference from r²SCAN on 4×4, added to r²SCAN's. Taking that on 3×3 instead moves the energies and shifts that are given by up to 0.01 eV. For 3 of HSE06's sites our DFT code warned that a state with a gap or unpaired electrons might lie lower, which wasn't pursued. Band edges are the bulk crystal's in the same functional, placed in the cell by the potential at its atoms. For the lower density, only each region's lowest site, and any undistorted rival of a distorted one, were relaxed again by r²SCAN in a wider cell, with spin where they had it and values on 3×3. The meshes leave a change of under about 0.03 eV between the densities unresolved. A site has spin only where a moment is given. Nothing has spin–orbit coupling.", "check_against_measurements": "This method failed its check against measurements: r²SCAN missed 14 segregation and partition energies at silicides and germanides by 0.46 eV (root mean square), against 0.28 eV for guessing zero, though nearly all of those rest on one study each and about half weren't at equilibrium. Its shifts at the lowest site missed 22 measured changes in the effective barrier, mostly at unknown densities of dopant, by 0.26 eV, against 0.29 eV for guessing no change, and had the right sign for only 11 of the 15 that were 0.1 eV or more. No measurement tested the segregation energy from the semiconductor's interior, which site is lowest, the barriers themselves, or any value in HSE06 or at the lower density.", "numerical_checks": "In 24 cases at contacts, r²SCAN single points in VASP came within 0.08 eV of our DFT code's for one segregation energy each and any shift, and a finer k-mesh moved those by up to 0.04 eV. A longer search found no lower site for that energy but for a form of Se in Si that only a dense sheet can take. A slab thinner by a fifth moved four dopants' energies at one contact by up to 0.07 eV from the semiconductor's interior and 0.13 eV from the metal's.", "limits": "This is one ordered interface at 0 K, with one dopant atom in each cell. It has no steps, dislocations, vacancies, clusters or second phases, which can dominate a real sample, and nothing tests whether so much of the dopant would dissolve.", "interface": "Calculated figures here are r²SCAN's, unless another method is named. C49-TiSi₂ (space group Cmcm, with a = 3.53, b = 13.52 and c = 3.57 Å before straining) is laid with its (010) face on Si(001), and its [0 0 1] direction along the semiconductor's [1 3 0]. The semiconductor has r²SCAN's own lattice, and the contact is strained to fit it, by −3.4% along that direction and −2.4% across it. That leaves it under a mean compression of 8.3 GPa, which a relaxed film lacks. That stress raises a dopant's energy inside the contact by about 0.26 eV for each 5 Å³ that it adds, and does the opposite for one that shrinks the crystal. This orientation was picked because it fits a small cell, and needn't be the one in which a real film grows. The Si ends in a plane of 4 Si, with 1 bond between those atoms. The next plane has 5 Si, and the one over it 5 Ti. The bonds from the semiconductor to the contact, up to 1.2 times the sum of the covalent radii, are 6 Si–Si of 2.36 to 2.56 Å and 4 Si–Ti of 2.67 to 2.79 Å. The slab has 29 Å of the semiconductor under 17 Å of the contact. The contact's far face is held on the strained crystal's sites, and is bare. Hydrogen closes every bond of the semiconductor's far face. The learned potential PET-MAD searched over where each crystal ends and how the two lie, with single atoms of Ti and Si added or removed, and r²SCAN relaxed 10 of its lowest structures. The lowest of those was taken. Short anneals with that potential then found no lower arrangement of the same atoms, and in r²SCAN another is only 0.10 eV higher. The search may have missed a lower structure, and kept only abrupt ones, so any mixing or further reaction of the two crystals is left out. The structure wasn't compared with a measured one.", "definitions": "The segregation energy is that of the cell with As on the lowest site found at the interface, less that with it on the lowest found in one side's interior, both in place of Si. It is negative where the dopant prefers the interface, which reaches from about 3.9 Å under the boundary to 4.7 Å over it. The boundary is the height at which Si, below, meets C49-TiSi₂. The energies in sites count from that lowest site at the interface. Every cell is neutral and has one dopant, so in an interior too the dopants form a sheet. Its carriers can pass to the other side, 1 to 2 nm away, so that reference isn't a bulk crystal's at a set Fermi level. The shift is the doped cell's barrier for electrons less the clean cell's, from the electrostatic potential at the deep atoms of each side, so that it includes any band bending in the first 1 to 2 nm. The barrier for holes changes by as much the other way. A barrier lies between the Fermi level and a band edge of bulk Si, and is negative where the Fermi level is in that band. As was also tried in place of Ti or as an interstitial, with DFT only where the potential put that near the lowest. Sites that replace different atoms are compared at the chemical potentials that the crystals Si and TiSi₂ set.", "warnings": ["Some of these results are doubtful; see the notes after them."], "dopant_density_in_1e14_per_cm2": 1.69, "segregation_energy_eV": {"from the interior of Si": {"r2SCAN": -1.45, "HSE06": -1.49}, "from the interior of C49-TiSi₂": {"r2SCAN": -1.4, "HSE06": -1.39}}, "electron_barrier_shift_eV": {"r2SCAN": 0.07, "HSE06": 0.1}, "lowest_site_at_the_interface": {"relaxed_in": "r2SCAN", "place": "the first atomic layer of C49-TiSi₂", "sort": "in place of Si", "height_over_the_boundary_A": 0.8, "neighbours": "1 Si at 2.32 Å and 4 Ti at 2.56 to 2.64 Å", "replaces_atom": 82}, "partition_energy_eV": {"inside C49-TiSi₂ less inside Si": {"r2SCAN": -0.05, "HSE06": -0.1}}, "barriers_eV": {"r2SCAN": {"clean": {"for electrons": 0.4, "for holes": 0.38}, "doped": {"for electrons": 0.47, "for holes": 0.31}}, "HSE06": {"clean": {"for electrons": 0.53, "for holes": 0.62}, "doped": {"for electrons": 0.63, "for holes": 0.52}}}, "at_a_lower_density_in_r2SCAN": {"dopant_density_in_1e14_per_cm2": 0.84, "segregation_energy_eV": {"from the interior of Si": -1.4, "from the interior of C49-TiSi₂": -1.38}, "electron_barrier_shift_eV": 0.05, "neighbours_at_the_interface": "1 Si at 2.32 Å and 4 Ti at 2.56 to 2.64 Å"}, "sites": [{"relaxed_in": "r2SCAN", "place": "the interior of Si", "sort": "in place of Si", "height_over_the_boundary_A": -15.8, "neighbours": "4 Si at 2.44 Å", "replaces_atom": 43, "counts_as_the_interface": false, "energy_eV": {"r2SCAN": 1.45, "HSE06": 1.49}, "raises_the_upper_ends_levels_against_the_lowers_by_eV": {"r2SCAN": 0.49}}, {"relaxed_in": "r2SCAN", "place": "the sixth atomic layer of Si", "sort": "in place of Si", "height_over_the_boundary_A": -7.7, "neighbours": "4 Si at 2.43 to 2.44 Å", "replaces_atom": 49, "counts_as_the_interface": false, "energy_eV": {"r2SCAN": 1.31}, "raises_the_upper_ends_levels_against_the_lowers_by_eV": {"r2SCAN": 0.42}}, {"relaxed_in": "r2SCAN", "place": "the third atomic layer of Si", "sort": "in place of Si", "height_over_the_boundary_A": -3.7, "neighbours": "4 Si at 2.38 to 2.46 Å", "replaces_atom": 79, "counts_as_the_interface": true, "energy_eV": {"r2SCAN": 1.03, "HSE06": 0.99}, "electron_barrier_shift_eV": {"r2SCAN": -0.38, "HSE06": -0.51}}, {"relaxed_in": "r2SCAN", "place": "the first atomic layer of Si", "sort": "in place of Si", "height_over_the_boundary_A": -0.9, "neighbours": "3 Si at 2.40 to 2.42 Å and 1 Ti at 2.71 Å", "replaces_atom": 81, "counts_as_the_interface": true, "energy_eV": {"r2SCAN": 0.59}, "electron_barrier_shift_eV": {"r2SCAN": -0.05}}, {"relaxed_in": "r2SCAN", "place": "the first atomic layer of C49-TiSi₂", "sort": "in place of Si", "height_over_the_boundary_A": 0.4, "neighbours": "2 Si at 2.40 Å and 4 Ti at 2.73 Å", "replaces_atom": 88, "counts_as_the_interface": true, "energy_eV": {"r2SCAN": 0.3}, "electron_barrier_shift_eV": {"r2SCAN": 0.0}}, {"relaxed_in": "r2SCAN", "place": "the first atomic layer of C49-TiSi₂", "sort": "in place of Si", "height_over_the_boundary_A": 0.8, "neighbours": "1 Si at 2.32 Å and 4 Ti at 2.56 to 2.64 Å", "replaces_atom": 82, "counts_as_the_interface": true, "energy_eV": {"r2SCAN": 0.0, "HSE06": 0.0}, "electron_barrier_shift_eV": {"r2SCAN": 0.07, "HSE06": 0.1}}, {"relaxed_in": "r2SCAN", "place": "the first atomic layer of C49-TiSi₂", "sort": "in place of Si", "height_over_the_boundary_A": 0.8, "neighbours": "1 Si at 2.44 Å and 4 Ti at 2.51 to 2.65 Å", "replaces_atom": 94, "counts_as_the_interface": true, "energy_eV": {"r2SCAN": 0.17}, "electron_barrier_shift_eV": {"r2SCAN": 0.08}}, {"relaxed_in": "r2SCAN", "place": "the interior of C49-TiSi₂", "sort": "in place of Si", "height_over_the_boundary_A": 7.9, "neighbours": "2 Si at 2.44 Å and 6 Ti at 2.54 to 2.81 Å", "replaces_atom": 132, "counts_as_the_interface": false, "energy_eV": {"r2SCAN": 1.4, "HSE06": 1.39}}, {"relaxed_in": "r2SCAN", "place": "the interior of C49-TiSi₂", "sort": "in place of Si", "height_over_the_boundary_A": 10.6, "neighbours": "4 Si at 2.50 Å and 4 Ti at 2.64 to 2.65 Å", "replaces_atom": 140, "counts_as_the_interface": false, "energy_eV": {"r2SCAN": 1.48}}], "change_in_an_electrons_potential_energy": {"about": "In r²SCAN, with the dopant on that lowest site: the median over the other atoms in slices of 4 Å, against the deep atoms of Si.", "height_over_the_boundary_A": [-29, -26, -23, -19, -14, -10, -6, -2, 3, 7, 10, 14, 17], "eV": [0.0, 0.0, 0.0, 0.0, 0.0, 0.0, 0.0, -0.01, -0.03, -0.07, -0.07, -0.07, -0.07]}, "structures": {"about": "Cartesian positions in Å, both relaxed in r²SCAN. The doped one has the lowest site at the interface, and began from PET-MAD's relaxed structure. Atoms count from 1.", "cell": [[7.6993, 0.0, 0.0], [0.0, 7.6993, 0.0], [0.0, 0.0, 61.1547]], "boundary_z": 37.22, "held_atoms": [1, 2, 9, 10, 17, 18, 25, 26, 33, 34, 35, 36, 37, 38, 39, 40, 141, 143, 144, 149, 151, 152, 157, 159, 160, 165, 167, 168, 173, 175, 176], "clean": ["Si 3.557 3.854 7.873", "Si 3.905 5.779 9.159", "Si 5.825 1.930 10.520", "Si 5.788 3.855 11.880", "Si 0.014 0.005 13.240", "Si 0.016 1.930 14.601", "Si 1.941 5.780 15.962", "Si 1.941 0.005 17.323", "Si 3.558 0.004 7.873", "Si 3.905 1.929 9.159", "Si 5.825 5.779 10.520", "Si 5.788 0.005 11.880", "Si 0.014 3.855 13.240", "Si 0.016 5.780 14.601", "Si 1.941 1.930 15.962", "Si 1.941 3.856 17.323", "Si 7.406 3.855 7.877", "Si 0.056 5.780 9.162", "Si 1.976 1.930 10.520", "Si 1.939 3.855 11.880", "Si 3.864 0.005 13.241", "Si 3.866 1.930 14.602", "Si 5.791 5.780 15.963", "Si 5.791 0.006 17.325", "Si 7.405 0.005 7.877", "Si 0.055 1.930 9.162", "Si 1.977 5.780 10.520", "Si 1.939 0.005 11.880", "Si 3.864 3.855 13.241", "Si 3.866 5.780 14.602", "Si 5.791 1.930 15.963", "Si 5.791 3.855 17.325", "H 2.084 3.853 7.670", "H 4.124 3.854 6.500", "H 2.085 0.004 7.669", "H 4.125 0.004 6.500", "H 0.270 3.855 6.503", "H 5.932 3.857 7.678", "H 5.931 0.006 7.679", "H 0.269 0.005 6.503", "Si 3.865 3.856 18.685", "Si 3.865 5.781 20.047", "Si 5.790 1.931 21.404", "Si 5.790 3.855 22.765", "Si 0.012 0.007 24.131", "Si 0.013 1.932 25.493", "Si 1.941 5.781 26.832", "Si 1.935 7.697 28.195", "Si 3.852 3.857 29.578", "Si 3.865 0.006 18.685", "Si 3.864 1.931 20.046", "Si 5.791 5.781 21.406", "Si 5.791 0.008 22.765", "Si 0.011 3.855 24.130", "Si 0.007 5.780 25.491", "Si 1.941 1.932 26.847", "Si 1.947 3.865 28.195", "Si 3.840 0.003 29.572", "Si 0.017 3.856 18.685", "Si 0.017 5.780 20.047", "Si 1.941 1.931 21.411", "Si 1.941 3.857 22.774", "Si 3.871 0.007 24.130", "Si 3.869 1.931 25.493", "Si 5.791 5.781 26.871", "Si 5.788 0.012 28.233", "Si 0.042 3.861 29.572", "Si 0.017 0.006 18.685", "Si 0.018 1.931 20.046", "Si 1.941 5.781 21.410", "Si 1.941 0.006 22.774", "Si 3.869 3.856 24.131", "Si 3.875 5.782 25.491", "Si 5.791 1.931 26.862", "Si 5.794 3.851 28.233", "Si 0.031 0.006 29.578", "Si 3.858 5.783 30.941", "Si 5.791 1.932 32.186", "Si 5.746 3.801 33.576", "Si 7.690 7.697 35.047", "Si 0.005 1.911 36.420", "Si 3.450 6.584 38.231", "Si 3.818 1.926 30.931", "Si 5.791 5.782 32.290", "Si 5.836 0.063 33.577", "Si 7.598 3.819 35.003", "Si 7.041 5.776 36.259", "Si 1.941 1.935 37.767", "Si 0.025 5.780 30.941", "Si 1.941 1.932 32.390", "Si 1.907 3.900 33.739", "Si 3.984 0.047 35.004", "Si 3.878 1.955 36.421", "Si 6.501 0.504 38.177", "Si 0.065 1.937 30.931", "Si 1.941 5.782 32.319", "Si 1.975 7.664 33.739", "Si 3.892 3.867 35.048", "Si 4.540 5.789 36.260", "Si 5.080 3.367 38.178", "Ti 1.166 7.320 38.961", "Ti 6.557 0.385 42.940", "Si 1.170 7.319 43.556", "Si 7.329 6.559 40.881", "Si 0.401 1.165 40.927", "Ti 4.208 1.212 38.957", "Ti 1.941 1.936 42.971", "Si 4.256 1.167 43.559", "Si 2.696 0.401 40.921", "Si 3.481 2.706 40.927", "Ti 2.716 4.250 38.961", "Ti 0.389 5.016 42.934", "Si 2.711 4.252 43.556", "Si 1.185 3.470 40.921", "Si 1.941 5.785 40.912", "Ti 7.373 2.658 38.957", "Ti 5.024 3.486 42.940", "Si 7.325 2.704 43.559", "Si 5.790 1.936 40.916", "Si 6.557 4.242 40.883", "Ti 5.791 5.785 38.748", "Ti 3.493 6.555 42.934", "Si 5.790 5.785 43.573", "Si 4.252 5.012 40.881", "Si 5.024 7.328 40.883", "Si 0.433 4.986 38.231", "Ti 2.710 0.396 45.803", "Si 0.400 1.162 45.160", "Ti 5.790 1.936 45.805", "Si 3.481 2.709 45.160", "Ti 4.252 5.016 45.806", "Si 1.941 5.785 45.165", "Ti 1.171 3.476 45.803", "Si 6.561 4.243 45.169", "Ti 7.329 6.555 45.806", "Si 5.020 7.327 45.169", "Ti 0.401 1.166 49.816", "Si 2.710 0.396 50.507", "Si 1.171 7.326 47.814", "Si 1.941 1.936 47.817", "Ti 4.250 1.166 52.649", "Si 1.941 1.936 52.151", "Si 2.711 0.397 54.654", "Si 3.480 2.706 54.655", "Ti 3.481 2.706 49.816", "Si 5.790 1.936 50.507", "Si 4.251 1.166 47.815", "Si 5.020 3.476 47.819", "Ti 7.330 2.706 52.649", "Si 5.020 3.476 52.151", "Si 5.790 1.936 54.654", "Si 6.560 4.246 54.655", "Ti 1.941 5.786 49.816", "Si 4.250 5.016 50.507", "Si 2.710 4.246 47.814", "Si 3.480 6.557 47.819", "Ti 5.790 5.786 52.649", "Si 3.481 6.556 52.150", "Si 4.250 5.016 54.654", "Si 5.020 7.326 54.655", "Ti 6.560 4.246 49.818", "Si 1.171 3.476 50.507", "Si 7.330 2.706 47.815", "Si 0.401 5.015 47.819", "Ti 2.710 4.246 52.649", "Si 0.401 5.016 52.150", "Si 1.171 3.476 54.654", "Si 1.941 5.786 54.655", "Ti 5.021 7.326 49.818", "Si 7.330 6.556 50.507", "Si 5.790 5.786 47.816", "Si 6.561 0.396 47.819", "Ti 1.171 7.326 52.649", "Si 6.560 0.396 52.151", "Si 7.330 6.556 54.654", "Si 0.401 1.166 54.655"], "doped": ["Si 3.557 3.854 7.791", "Si 3.905 5.779 9.077", "Si 5.825 1.938 10.436", "Si 5.790 3.865 11.795", "Si 0.016 0.022 13.155", "Si 0.019 1.949 14.515", "Si 1.945 5.805 15.874", "Si 1.945 0.032 17.235", "Si 3.558 0.004 7.791", "Si 3.905 1.929 9.077", "Si 5.825 5.788 10.436", "Si 5.790 0.015 11.795", "Si 0.016 3.871 13.155", "Si 0.019 5.798 14.515", "Si 1.945 1.956 15.875", "Si 1.946 3.883 17.234", "Si 7.406 3.855 7.795", "Si 0.056 5.780 9.080", "Si 1.977 1.938 10.436", "Si 1.941 3.865 11.795", "Si 3.866 0.022 13.155", "Si 3.869 1.949 14.516", "Si 5.794 5.805 15.876", "Si 5.795 0.033 17.237", "Si 7.405 0.005 7.795", "Si 0.055 1.930 9.079", "Si 1.977 5.788 10.437", "Si 1.941 0.016 11.796", "Si 3.866 3.871 13.155", "Si 3.869 5.799 14.515", "Si 5.794 1.956 15.876", "Si 5.795 3.883 17.237", "H 2.084 3.853 7.587", "H 4.124 3.854 6.418", "H 2.085 0.004 7.587", "H 4.125 0.004 6.418", "H 0.270 3.855 6.421", "H 5.932 3.857 7.596", "H 5.931 0.006 7.597", "H 0.269 0.005 6.420", "Si 3.870 3.889 18.596", "Si 3.871 5.816 19.957", "Si 5.797 1.973 21.311", "Si 5.797 3.898 22.673", "Si 0.020 0.058 24.039", "Si 0.021 1.984 25.402", "Si 1.953 5.842 26.732", "Si 1.944 7.755 28.100", "Si 3.862 3.924 29.488", "Si 3.869 0.039 18.596", "Si 3.870 1.966 19.956", "Si 5.797 5.823 21.316", "Si 5.800 0.053 22.672", "Si 0.018 3.905 24.038", "Si 0.015 5.832 25.397", "Si 1.951 1.990 26.755", "Si 1.963 3.931 28.096", "Si 3.847 0.063 29.479", "Si 0.022 3.890 18.595", "Si 0.023 5.816 19.957", "Si 1.947 1.973 21.320", "Si 1.947 3.900 22.682", "Si 3.879 0.060 24.035", "Si 3.878 1.983 25.400", "Si 5.797 5.840 26.774", "Si 5.794 0.070 28.139", "Si 0.057 3.940 29.465", "Si 0.022 0.039 18.596", "Si 0.024 1.967 19.955", "Si 1.947 5.823 21.320", "Si 1.948 0.050 22.681", "Si 3.877 3.906 24.038", "Si 3.885 5.836 25.392", "Si 5.798 1.990 26.770", "Si 5.802 3.915 28.138", "Si 0.038 0.072 29.481", "Si 3.866 5.850 30.857", "Si 5.816 2.014 32.067", "Si 5.753 3.860 33.480", "Si 7.704 7.760 34.985", "Si -0.023 1.963 36.384", "As 3.452 6.496 37.979", "Si 3.827 1.988 30.835", "Si 5.802 5.855 32.204", "Si 5.888 0.161 33.460", "Si 7.592 3.853 34.916", "Si 7.073 5.807 36.175", "Si 1.934 1.986 37.716", "Si 0.035 5.850 30.850", "Si 1.941 2.008 32.285", "Si 1.898 3.965 33.644", "Si 4.020 0.205 34.839", "Si 3.866 2.056 36.366", "Si 6.544 0.465 38.240", "Si 0.081 2.018 30.812", "Si 1.947 5.857 32.236", "Si 1.977 7.754 33.645", "Si 3.887 3.942 34.938", "Si 4.545 5.937 36.011", "Si 5.044 3.346 38.180", "Ti 1.198 7.298 38.925", "Ti 6.553 0.373 42.937", "Si 1.161 7.306 43.563", "Si 7.322 6.532 40.878", "Si 0.399 1.143 40.910", "Ti 4.195 1.144 38.926", "Ti 1.938 1.918 42.963", "Si 4.251 1.153 43.563", "Si 2.696 0.379 40.918", "Si 3.478 2.683 40.912", "Ti 2.701 4.246 38.952", "Ti 0.393 4.997 42.946", "Si 2.707 4.231 43.563", "Si 1.175 3.456 40.918", "Si 1.934 5.769 40.919", "Ti 7.356 2.663 38.941", "Ti 5.018 3.464 42.944", "Si 7.323 2.688 43.562", "Si 5.785 1.911 40.905", "Si 6.554 4.227 40.901", "Ti 5.768 5.758 38.853", "Ti 3.479 6.541 42.958", "Si 5.787 5.770 43.565", "Si 4.248 4.991 40.915", "Si 5.013 7.301 40.909", "Si 0.387 4.998 38.149", "Ti 2.709 0.384 45.807", "Si 0.397 1.152 45.168", "Ti 5.788 1.924 45.807", "Si 3.478 2.694 45.168", "Ti 4.248 5.004 45.807", "Si 1.937 5.772 45.169", "Ti 1.167 3.463 45.807", "Si 6.558 4.232 45.168", "Ti 7.326 6.544 45.808", "Si 5.019 7.313 45.170", "Ti 0.399 1.161 49.818", "Si 2.709 0.392 50.506", "Si 1.168 7.317 47.817", "Si 1.939 1.927 47.819", "Ti 4.250 1.166 52.649", "Si 1.940 1.935 52.150", "Si 2.711 0.397 54.654", "Si 3.480 2.706 54.655", "Ti 3.479 2.700 49.818", "Si 5.789 1.932 50.508", "Si 4.249 1.158 47.818", "Si 5.018 3.467 47.821", "Ti 7.330 2.706 52.649", "Si 5.020 3.475 52.151", "Si 5.790 1.936 54.654", "Si 6.560 4.246 54.655", "Ti 1.939 5.780 49.818", "Si 4.249 5.012 50.507", "Si 2.708 4.237 47.817", "Si 3.478 6.548 47.820", "Ti 5.790 5.786 52.649", "Si 3.480 6.554 52.150", "Si 4.250 5.016 54.654", "Si 5.020 7.326 54.655", "Ti 6.558 4.241 49.819", "Si 1.169 3.472 50.506", "Si 7.327 2.697 47.817", "Si 0.399 5.006 47.820", "Ti 2.710 4.246 52.649", "Si 0.401 5.015 52.151", "Si 1.171 3.476 54.654", "Si 1.941 5.786 54.655", "Ti 5.019 7.320 49.819", "Si 7.329 6.552 50.507", "Si 5.788 5.777 47.818", "Si 6.559 0.387 47.822", "Ti 1.171 7.326 52.649", "Si 6.560 0.395 52.151", "Si 7.330 6.556 54.654", "Si 0.401 1.166 54.655"]}, "notes_on_the_results": {"warnings": ["On some of the other sites r²SCAN's Fermi level reaches a band edge, which limits their shifts.", "In r²SCAN the fit leaves C49-TiSi₂ under a mean pressure of 8.3 GPa, which can move a misfitting dopant's energy there by tenths of an eV from a relaxed film's.", "In r²SCAN a site about halfway to the interior of Si differs from the like site there by −0.13 eV, so that reference depends on its depth or its neighbours."]}, "run_times": ["r²SCAN relaxation in our DFT code, 30 runs (176 to 352 atoms): 179 to 698 s each on 16 vCPUs (AMD EPYC).", "search of the dopant's sites with the learned potential PET-MAD (176 atoms): 727 s on 16 vCPUs (Intel Xeon).", "r²SCAN single point in our DFT code, 23 runs (2 to 352 atoms): 3 to 742 s each on 16 vCPUs (AMD EPYC, Intel Xeon).", "run in our DFT code that needed a larger machine, 2 runs (176 atoms): 544 to 667 s each on 16 vCPUs (AMD EPYC).", "r²SCAN single point in our DFT code, 5 runs (176 to 352 atoms): 341 to 426 s each on 32 vCPUs (AMD EPYC).", "HSE06 single point in our DFT code, 5 runs (176 atoms): 335 to 926 s each on 60 vCPUs (AMD EPYC, Intel Xeon).", "HSE06 single point in our DFT code, 5 runs (176 atoms): 351 to 434 s each on 32 vCPUs (AMD EPYC).", "r²SCAN band edges of a bulk crystal in our DFT code, 2 runs (2 atoms): 5 s each on 16 vCPUs (AMD EPYC).", "HSE06 band edges of a bulk crystal in our DFT code (2 atoms): 7 s on 16 vCPUs (AMD EPYC)."]}